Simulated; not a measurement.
{"property": "adsorption energy", "adsorbate": "SiH3(NiPr2)", "adsorbate_name": "(diisopropylamino)silane", "adsorbate_formula": "C6H17NSi", "surface": "bare monoclinic HfO₂(001)", "series": ["Adsorption of the monoaminosilanes on bare monoclinic HfO₂(001), changing the amino group", "Adsorption of SiH3(NiPr2) on monoclinic HfO₂(001), changing how the surface is ended"], "definition": "The energy of the slab with one adsorbate, less those of the relaxed clean slab and the free adsorbate, so that a negative one means binding. It has no zero-point, thermal or spin–orbit term.", "method": "Plane-wave PAW DFT, with a dipole correction and Gaussian smearing of 0.01 eV, extrapolated to none. r²SCAN+rVV10 relaxed the slabs at a cutoff of 570 eV with the Γ point. rev-vdW-DF2, RPBE-D3, HSE06-D3 and ωB97M-V are self-consistent single points on those structures, at 510 eV (570 for ωB97M-V). D3 is the dftd3 library's, with zero damping for RPBE and Becke–Johnson damping for HSE06. The free adsorbate is in a box, at Γ, relaxed from a conformer that the learned potential OrbMol chose. The DFT code's cutoffs are the middle of a smooth edge, and its single points have its search for lower electronic states. The slab's runs have no spin, and that with the adsorbate was tested for a magnetic state.", "slab": "The slab was cut from the bulk crystal, with 4 trilayers, of which the lowest is held. Its back is bare and relaxed. Its cell has 64 O and 32 Hf, and one adsorbate on one side, which is 0.95 per nm².", "search": "The learned potential PET-MAD with D3 and another learned potential proposed poses from 240 starts and 48 further moves. DFT took a few steps in 12 trials, and went on to relax 6. The search was for the whole molecule, and didn't look for its reactions, whose products may lie much lower. Starts were put in contact, so a barrier may lie between the gas and a structure here.", "known_errors": "Against 25 measured energies of small molecules on bare MgO, TiO₂ and ZnO, r²SCAN+rVV10 passed our check. It missed them by 0.12 eV on average (20% of their mean), always binding too strongly, and changes between like cases by 0.08 eV (23%). The other methods' errors in the energies were 9% in rev-vdW-DF2, 17% in RPBE-D3, 24% in HSE06-D3 and 19% in ωB97M-V. None of those adsorbates had Si, so this case counts as unchecked. In 76 adsorptions of molecules on silicon and, less often, its oxide and nitride, mostly weak ones, the mean differences from our values corrected to CCSD(T) were 8% (0.05 eV) for r²SCAN+rVV10, 10% for rev-vdW-DF2, 12% for ωB97M-V, 15% for RPBE-D3 and 17% for HSE06-D3. In 70 random cases, two searches that were at least as thorough as this one differed by over 0.05 eV in five (by up to 1.2 eV, or about 50%), and in a sixth only one of them found a minimum with the molecule whole. So a lower structure is missed in a few per cent or more. In 25 cases, 1.3 to 2 times the area moved the energy by 0.02 eV on average (1%), and 0.19 at most. In 27 cases on nine crystalline faces, a slab half as thick again moved it by 0.01 eV on average (1%) and 0.08 at most, but on rutile TiO₂(110) the thickness moved it by up to 0.3 eV (12%).", "notes": ["The energies here count from a higher, metastable form."], "adsorption_energy_eV": {"r²SCAN+rVV10": -2.29, "rev-vdW-DF2": -1.82, "RPBE-D3": -1.68, "HSE06-D3": -2.55, "ωB97M-V": -2.24}, "agreement": "The 5 functionals agree on the sign. They span 0.87 eV, or 38% of r²SCAN+rVV10's value.", "lower_product_from_another_start": {"about": "So in r²SCAN+rVV10 the whole adsorbate is at best metastable. The barrier to this wasn't calculated and may be high, and other products may lie lower.", "binding": "It is split into C6H16NSi (bonded to the surface's Hf and O) and H (bonded to the surface's Hf). Within the adsorbate 1 Si–H bond opened. Within the slab 1 Hf–O bond opened and 1 Hf–O bond formed.", "energy_from_the_same_zero_eV": {"r²SCAN+rVV10": -2.68, "rev-vdW-DF2": -2.23, "RPBE-D3": -2.02, "HSE06-D3": -2.92, "ωB97M-V": -2.77}}, "in_r²SCAN+rVV10": {"geometry": {"about": "A bond here is a distance within 0.4 Å of the sum of two covalent radii, or 0.3 Å with H.", "binding": "Its Si is bonded to 1 Hf and 1 O of the surface; 3 of its H are each bonded to 1 Hf of the surface. Within the slab 1 Hf–O bond opened and 1 Hf–O bond formed.", "bonds_to_the_surface": {"adsorbate Si (which had bonds to 3 H and 1 N) to surface O (which had bonds to 2 Hf)": {"ang": [1.68], "bond_index_ICOBI": [0.67]}, "adsorbate H (which had bonds to 1 Si) to surface Hf (which had bonds to 5 O)": {"ang": [2.01, 2.05], "bond_index_ICOBI": [0.32, 0.3]}, "adsorbate Si (which had bonds to 3 H and 1 N) to surface Hf (which had bonds to 5 O)": {"ang": [2.94], "bond_index_ICOBI": [0.17]}, "adsorbate H (which had bonds to 1 Si) to surface Hf (which had bonds to 6 O)": {"ang": [2.25], "bond_index_ICOBI": [0.17]}}, "height_of_its_lowest_Si_over_the_outermost_O_ang": 0.95, "its_most_changed_bonds_free_and_adsorbed_ang": {"Si–H": [[1.495, 1.642], [1.485, 1.619], [1.484, 1.569]], "Si–N": [[1.715, 1.685]]}, "largest_move_in_the_slab_but_for_H_ang": {"O": 1.62}, "shortest_distance_to_its_periodic_images_ang": 4.83}, "parts_of_the_energy_eV": {"straining_the_slab": 1.32, "straining_the_adsorbate": 2.28, "between_its_periodic_images_without_the_slab": 0.0, "joining_the_two_in_those_shapes": -5.89}, "rVV10's_term_within_the_whole_eV": -0.55, "bader_charges_e": {"net_on_the_adsorbate's_atoms": 0.25, "at_its_closest_bonds_before_and_after": {"surface O (which had bonds to 2 Hf)": [-1.32, -1.53], "adsorbate Si (which had bonds to 3 H and 1 N)": [2.9, 3.05], "surface Hf (which had bonds to 5 O)": [2.65, 2.53], "adsorbate H (which had bonds to 1 Si)": [-0.71, -0.68]}}, "dipole_of_the_free_adsorbate_debye": 1.41, "shift_of_the_vacuum_level_on_adsorption_eV": -0.68, "other_relaxed_structures": [{"binding": "Its Si is bonded to 1 Hf and 1 O of the surface; 3 of its H are each bonded to 1 Hf of the surface. Within the slab 1 Hf–O bond opened and 1 Hf–O bond formed.", "closest_bonds": ["adsorbate Si (which had bonds to 3 H and 1 N) to surface O (which had bonds to 2 Hf), 1.67 Å", "adsorbate H (which had bonds to 1 Si) to surface Hf (which had bonds to 5 O), 2.01 Å"], "energy_from_the_same_zero_eV": -2.26}, {"binding": "Its N is bonded to 1 Hf of the surface; its Si is bonded to 1 O of the surface; 1 of its H is bonded to 1 Hf of the surface. Within the slab 1 Hf–O bond opened and 1 Hf–O bond formed.", "closest_bonds": ["adsorbate N (which had bonds to 2 C and 1 Si) to surface Hf (which had bonds to 5 O), 2.38 Å", "adsorbate Si (which had bonds to 3 H and 1 N) to surface O (which had bonds to 2 Hf), 1.75 Å"], "energy_from_the_same_zero_eV": -2.16}], "structure": {"about": "In Å, from the slab's nearest atom, with z along the outward normal.", "cell_ang": [[10.179, 0.0, 0.0], [0.0, 10.368, 0.0], [0.0, 0.0, 31.0]], "adsorbate": ["Si -1.38 -0.09 0.95", "H -2.87 -0.32 0.31", "H -1.35 -1.65 0.75", "H -1.77 1.44 0.62", "C 0.20 1.39 4.09", "C -1.04 1.40 3.21", "C -2.26 1.96 3.94", "N -1.31 0.07 2.63", "C -1.53 -1.05 3.56", "C -2.89 -1.71 3.35", "C -0.39 -2.07 3.52", "H 0.08 0.76 4.97", "H 1.07 1.03 3.53", "H 0.42 2.40 4.44", "H -0.82 2.07 2.37", "H -2.55 1.33 4.78", "H -3.11 2.03 3.25", "H -2.05 2.96 4.32", "H -1.54 -0.61 4.56", "H -2.96 -2.16 2.35", "H -3.69 -0.97 3.44", "H -3.05 -2.50 4.08", "H 0.57 -1.58 3.69", "H -0.52 -2.83 4.29", "H -0.34 -2.57 2.56"], "nearest_atoms_of_the_slab": ["O 0.00 0.00 0.00", "Hf -3.31 1.34 -0.74", "Hf -0.07 -1.81 -1.08", "O -1.94 2.49 -1.57", "O -3.99 -0.26 -1.89", "O -1.81 -2.74 -1.54", "O -4.40 -2.71 0.08", "O 0.94 -3.09 0.07", "O 0.73 2.65 0.09", "O -4.52 2.50 0.17", "Hf -0.50 3.78 -0.98", "Hf -5.54 -1.41 -1.03", "Hf -3.16 -3.98 -0.82", "O -1.19 -0.62 -2.72", "O -1.71 -5.26 -0.13", "Hf 1.75 1.11 -0.76"]}}, "orbital_levels_from_the_vacuum_eV": {"about": "A thin slab's edges differ from a thick crystal's, and may be those of either face. An empty level within 1.2 eV of the vacuum is left out.", "r²SCAN+rVV10": {"clean_slab_over_the_whole_zone": {"highest_filled": -7.39, "lowest_empty": -3.16}, "free_adsorbate": {"highest_filled": -5.15}, "with_the_adsorbate_on_the_mesh": {"highest_filled": -5.61, "lowest_empty": -2.47, "shares_of_those_on_the_adsorbate": [0.97, 0.0]}}, "HSE06": {"clean_slab_over_the_whole_zone": {"highest_filled": -8.09, "lowest_empty": -2.76}, "free_adsorbate": {"highest_filled": -5.83}, "with_the_adsorbate_on_the_mesh": {"highest_filled": -6.28, "lowest_empty": -2.11, "shares_of_those_on_the_adsorbate": [0.97, 0.0]}}}, "runs_below": "They are those on the slab with its adsorbate, and any that ran out of memory. The references' had like inputs, and are left out with their warnings. The first steps were stopped after six on purpose, which the DFT code can call a failure.", "run_times": ["relaxations with a learned potential, and not DFT (121 atoms): 32 s on one shared H100.", "search for poses with the learned potential PET-MAD-S 1.6.0 and D3 (121 atoms): 1,069 s on 16 vCPUs (Intel Xeon).", "r²SCAN+rVV10 first steps from several poses in the DFT code, 4 runs (121 atoms): 228 to 1,060 s each on 8 vCPUs (AMD EPYC, Intel Xeon).", "r²SCAN+rVV10 relaxation, 6 runs (121 atoms): 125 to 463 s each on 8 vCPUs (AMD EPYC, Intel Xeon).", "r²SCAN+rVV10 single point, 4 runs (121 atoms): 223 to 439 s each on 8 vCPUs (AMD EPYC, Intel Xeon).", "rev-vdW-DF2 and RPBE single points, 2 runs (121 atoms): 43 to 48 s each on 8 vCPUs (AMD EPYC).", "HSE06 single point, 2 runs (121 atoms): 523 to 723 s each on 8 vCPUs (AMD EPYC, Intel Xeon).", "run in the DFT code that needed more memory, 2 runs: 705 to 1,360 s each on 8 vCPUs (AMD EPYC).", "ωB97M-V single point, 2 runs (121 atoms): 1,839 to 3,238 s each on 16 vCPUs (Intel Xeon)."]}